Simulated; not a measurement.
{"formula": "K2CO3", "space_group": "P6_3/mmc", "property": "orbital make-up of the electronic states", "method": {"name": "r²SCAN, with Löwdin's projections of the states", "program": "our DFT code", "known_error": "In our tests on 61 crystals, our DFT code and VASP agreed within 0.05 eV on a centre and 1 point on a share nine times in ten, but another choice of orbitals often changes a share by 10 to 60% of itself, and typically moves a centre by 0.1 eV, or by 0.3 for an early metal's d and 0.7 for a metal's p."}, "notes": ["Our DFT code projects the states on free atoms' orbitals, made orthogonal by Löwdin's method, and our own script averages over energy, so counts and shares are approximate.", "A shell's centre is the mean energy of the middle 80% of its filled states, over all its element's atoms, and its marks are the means around their 10% and 90% points. Its count includes its share of the bonds, so a formally empty shell has one too.", "What a shell has below the lowest energy that is counted, as in the 2s bands of N, O and F, is left out, so its count can be short.", "Energies are from the valence-band top, and states are counted down to −12 eV, or −17 for K 3p. A shell may have gaps between its marks, so its centre is a mean and needn't be a level. Weight in a distant band can pull a mark far out, and the centre too.", "The shares of the highest filled and the lowest empty state are means over any states that are degenerate with them. Those within 0.3 eV can differ, since a flatter band nearby can outweigh that state.", "The remaining notes are on the crystal's structure and ground state.", "A real form can lie above another if it is made at high pressure or temperature. DFT can also misrank two forms, as r²SCAN puts rutile above anatase, and hcp Co above bcc.", "The gap in r²SCAN is typically 20 to 30% too narrow, by our tests."], "caution": "Some of these results are doubtful; see the notes after them.", "structure": {"cell": {"a": 5.741, "c": 6.829}, "sites": [["K", "2a", 0, 0, 0], ["K", "2c", "1/3", "2/3", 0.25], ["C", "2d", "1/3", "2/3", 0.75], ["O", "6h", 0.7965, 0.593, 0.25]], "relaxed_in": "r²SCAN", "starting_structure": "a calculated one from the Materials Project"}, "values": {"filled_shells": {"K 3p": {"electrons_per_atom": 6.0, "centre_eV": -12.43, "lower_mark_eV": -12.9, "upper_mark_eV": -12.0}, "C 2p": {"electrons_per_atom": 1.4, "centre_eV": -5.79, "lower_mark_eV": -5.9, "upper_mark_eV": -5.7}, "O 2p": {"electrons_per_atom": 4.8, "centre_eV": -2.88, "lower_mark_eV": -6.5, "upper_mark_eV": -0.6}}, "shares_within_0.3_eV_of_the_valence_band_top_percent": {"O 2p": 98, "the rest": 2}, "shares_within_0.3_eV_of_the_conduction_band_bottom_percent": {"O 2p": 1, "the rest": 99}, "shares_of_the_highest_filled_state_percent": {"O 2p": 100}, "shares_of_the_lowest_empty_state_percent": {"the rest": 100}}, "ground_state": {"method": "r²SCAN", "program": "our DFT code", "energy_above_hull_meV_per_atom": 15, "magnetic_order": "none"}, "notes_on_the_results": {"notes": ["The highest energy at which K 3p holds most of the states is −11.79 eV, and the next band begins 3.75 eV above that.", "The rest of the states lies in shells that aren't named, such as most elements' outer s, or in no orbital, as between the atoms. At the conduction-band bottom it is so large that the named shells are a poor description. Most metals' empty p shells aren't projected on, so their neighbours' counts and shares take in part of that weight.", "The remaining notes are on the crystal's structure and ground state.", "The crystal lies 15 meV per atom above another structure of this formula, a measured one (COD 9009644) in space group P2_1/c."]}, "run_times": {"this_property": ["Our DFT code, r²SCAN single point with density of states (12 atoms, 100 k-points, 968-point k-mesh for the density of states): 8 s on 16 vCPUs (AMD EPYC)."]}}